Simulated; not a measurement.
{"material": "amorphous Nb₆₆Ta₁₃Zn₈Te₁₃ oxide", "nominal_atomic_percent": {"Nb": 19.91, "O": 69.83, "Ta": 3.92, "Te": 3.92, "Zn": 2.41}, "how_its_cells_were_made": "The learned potential PET-MAD-S 1.6 cooled 6 melts of about 101 atoms (starting temperature 3300 to 3800 K) at 73 to 84 K/ps, with its pressure corrected to DFT's, to 45% of their starting temperature, and then to 300 K in a few ps. VASP, in r²SCAN+rVV10 without spin, then relaxed each glass's atoms and volume at 0 K. Springs kept the hot anions from pairing. So fast a quench leaves more disorder than a real glass has, and the composition may really crystallise or unmix.", "cell": "Number 6 of 6. One cell's values scatter about the glass's.", "atoms_in_the_cell": {"Nb": 20, "O": 70, "Ta": 4, "Te": 4, "Zn": 2}, "structure": {"method": "A learned potential's quench, last relaxed in r²SCAN+rVV10 by our DFT code.", "cubic_cell_side_angstrom": 11.261, "positions_angstrom": {"Nb": [[3.29, 8.95, 9.72], [1.89, 3.99, 3.82], [5.11, 9.12, 2.6], [11.05, 4.31, 9.65], [0.6, 1.0, 5.14], [4.55, 9.31, 6.42], [4.99, 4.42, 3.17], [9.66, 7.34, 6.18], [8.8, 0.08, 0.55], [3.91, 6.81, 0.75], [2.89, 7.38, 4.52], [8.95, 10.02, 8.53], [9.89, 3.78, 5.5], [7.87, 9.49, 4.91], [0.35, 1.63, 2.02], [6.62, 7.92, 10.59], [7.47, 1.59, 3.71], [10.17, 7.82, 11.21], [2.04, 5.79, 7.8], [2.4, 3.58, 0.3]], "O": [[4.66, 2.15, 7.72], [8.17, 0.57, 7.65], [3.66, 7.74, 2.42], [0.13, 8.02, 1.45], [5.06, 5.39, 1.57], [10.0, 5.7, 5.26], [6.41, 5.15, 7.07], [9.66, 9.85, 1.06], [4.51, 6.19, 4.19], [8.3, 0.02, 4.56], [10.09, 8.9, 9.66], [3.32, 10.93, 10.34], [4.53, 9.17, 8.22], [10.86, 6.3, 10.59], [1.92, 4.33, 9.46], [7.46, 9.02, 9.32], [6.93, 6.25, 9.65], [0.53, 3.72, 0.09], [2.71, 8.35, 0.11], [2.63, 5.53, 0.42], [5.79, 7.95, 1.2], [4.32, 10.5, 1.67], [9.15, 4.54, 9.73], [5.92, 2.73, 3.17], [1.47, 8.38, 3.74], [9.46, 8.45, 4.57], [0.21, 5.39, 8.01], [6.36, 9.71, 6.06], [6.56, 4.95, 4.19], [1.9, 1.69, 3.97], [8.71, 9.16, 6.85], [2.55, 8.97, 6.13], [9.0, 0.17, 9.97], [7.99, 1.25, 2.03], [10.27, 1.41, 0.79], [1.99, 1.65, 0.9], [3.38, 4.38, 7.48], [10.44, 1.91, 6.09], [2.17, 6.4, 6.02], [6.38, 1.78, 5.84], [10.93, 2.67, 8.9], [8.31, 7.57, 0.24], [7.1, 3.15, 8.73], [4.19, 11.21, 6.15], [2.56, 7.19, 8.82], [8.66, 2.99, 4.27], [1.07, 10.73, 2.01], [10.68, 0.95, 3.5], [2.01, 5.8, 3.56], [5.75, 0.28, 3.83], [4.69, 7.37, 6.27], [10.66, 10.7, 7.83], [8.96, 3.93, 7.01], [3.16, 3.66, 2.08], [8.83, 6.48, 7.67], [11.23, 8.16, 6.79], [7.48, 7.32, 5.48], [4.71, 7.16, 10.3], [0.66, 3.78, 5.27], [3.68, 3.82, 4.51], [0.33, 10.38, 5.1], [3.72, 2.85, 10.29], [1.8, 9.65, 8.71], [5.2, 9.49, 10.54], [7.01, 10.64, 0.47], [0.47, 3.42, 2.59], [4.25, 8.98, 4.32], [1.58, 0.49, 6.73], [6.03, 0.42, 9.21], [6.89, 9.12, 3.35]], "Ta": [[1.03, 9.87, 6.99], [7.82, 5.07, 8.48], [6.06, 6.17, 5.57], [6.56, 1.64, 7.87]], "Te": [[5.28, 0.09, 10.97], [0.06, 9.32, 2.87], [4.67, 1.32, 4.98], [3.01, 2.77, 8.46]], "Zn": [[2.54, 10.97, 0.84], [10.0, 1.37, 7.93]]}}, "density": {"method": "The volume that VASP's r²SCAN+rVV10 gave after the learned potential's quench.", "known_error": "It was 4% from the measured density (root mean square) in 45 oxide glasses and dense films.", "g_per_cm3": 5.05}, "thermal_conductivity": {"method": "Calculated by the harmonic theory of Allen and Feldman, in r²SCAN+rVV10 without spin, by our plane-wave PAW DFT code. That relaxed the cell's atoms again at its volume, to 0.003 eV/Å, and found its force constants by perturbation theory, at 500 eV and Γ. They were interpolated to 4×4×4 wavevectors, with the long-ranged forces of the Born charges. A mode's diffusivity sums its couplings to the others by the heat flux, and we gave that sum's delta function a Gaussian's standard deviation of 1.1 meV, which is four spacings of the lower half of the modes. The modes have Bose–Einstein statistics, and the structure is frozen at every temperature. Anharmonicity, the long free paths of sound waves, any electrons' heat and a film's interfaces are left out.", "known_error": "It usually reads low, and it failed its check on films. For about 55 bulk oxide glasses at room temperature, it gave a median 0.8 of the measured value, and 0.65 to 1.1 for eight in ten. About a quarter of those were measured as diffusivities, which we multiplied by our own heat capacities. For 19 oxide and nitride films the median was 0.8 too, but that range was 0.5 to 1.6, and it predicted the changes between one laboratory's films no better than assuming none. In–Zn and In–Ga–Zn oxides read 0.45 to 0.75, and no oxide of Hf or Zr could be checked. Other temperatures are nearly unchecked, and the cold values can be much lower still, as Si₃N₄'s was at 100 K.", "at_300_k_w_per_m_k": 0.753, "along_x_y_and_z_at_300_k_w_per_m_k": [0.716, 0.79, 0.753], "by_temperature_w_per_m_k": {"100 K": 0.394, "150 K": 0.532, "200 K": 0.63, "250 K": 0.701, "300 K": 0.753, "400 K": 0.82, "500 K": 0.86, "600 K": 0.884}}, "dielectric_response": {"method": "Perturbation theory in r²SCAN+rVV10 by our DFT code, on a shifted 2×2×2 mesh, with the ions' part from the harmonic modes at Γ. One soft mode can dominate that part in a cell.", "known_error": "These weren't themselves checked against measurements. In 356 oxide cells both constants were a median 2% above those of a method in VASP, whose static constant erred by about 25% against measured oxides. That one was 1.6 to 1.8 times too high for five of nine films with much La or Zr, and only 0.4 to 0.6 of the four highest measured constants, those of Nb₂O₅, SrTa₂O₆, LaLuO₃ and a bismuth borate.", "electronic_dielectric_constant": 4.66, "static_dielectric_constant": 27.2, "mean_born_charges_e": {"Nb": 6.4, "O": -2.54, "Ta": 6.63, "Te": 4.66, "Zn": 2.47}}, "run_times": ["r²SCAN+rVV10 relaxation, perturbation theory with a field and Allen–Feldman sums in our DFT code (100 atoms): 615 s on 16 vCPUs (AMD EPYC)."]}